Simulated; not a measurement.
{"formula": "Y2ScInS6", "space_group": "R3", "property": "band gap under pressure", "method": {"name": "r²SCAN, from cells of slightly less and more volume with the shape and atoms relaxed, at 0 K", "program": "dft", "known_error": "In our tests of r²SCAN on nine mostly stiff crystals without moments, the gap's dE/d ln V was on average 1.0 eV from the measured one and its dE/dP 7 meV per GPa, though a soft crystal's error per GPa can be many times that."}, "notes": ["The remaining notes are on the crystal's structure and ground state.", "The gap in r²SCAN is typically 20 to 30% too narrow, by our tests."], "structure": {"cell": {"a": 6.731, "c": 17.961}, "sites": [["Y", "3a", 0, 0, 0], ["Y", "3a", 0, 0, 0.4954], ["Sc", "3a", 0, 0, 0.6978], ["In", "3a", 0, 0, 0.2024], ["S", "9b", 0.0415, 0.348, 0.7683], ["S", "9b", 0.0427, 0.684, 0.2684]], "relaxed_in": "r²SCAN", "starting_structure": "a calculated one from the Alexandria database"}, "values": {"gap_slope_with_pressure_meV_per_GPa": 14.5, "gap_slope_with_log_volume_eV": -1.11, "least_direct_gap_slope_with_log_volume_eV": -1.99, "hydrostatic_bulk_modulus_GPa": 77.1}, "ground_state": {"method": "r²SCAN", "program": "dft", "energy_above_hull_meV_per_atom": 52, "band_gap_eV": 2.06, "magnetic_order": "none"}, "notes_on_the_results": {"notes": ["With 2% less and more volume (steps of 0.02 in ln V), and the shape and atoms relaxed, the pressure changes by +1.60 and −1.48 GPa, which is a bulk modulus of 77.1 GPa. Each 1% of volume changes a by 0.28% and c by 0.44%.", "The r²SCAN gap changes by +21 meV when squeezed and by −23 meV when stretched, so dE/d ln V is −1.11 eV and dE/dP is 14.5 meV per GPa.", "The least direct gap changes by +39 meV when squeezed and by −41 meV when stretched, so its dE/d ln V is −1.99 eV and its dE/dP is 25.8 meV per GPa."]}, "run_times": {"this_property": ["r²SCAN relaxation in a fixed cell, 5 runs (10 atoms, 196 k-points): from 8 s (1 step) to 17 s (5 steps) on 16 vCPUs (AMD EPYC), summing to 60 s.", "r²SCAN single point with band energies, 3 runs (10 atoms, 50 k-points, bands at 39 k-points): 16 to 17 s each on 4 vCPUs (AMD EPYC), summing to 50 s.", "Together these used 19 vCPU-minutes."]}}